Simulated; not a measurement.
{"formula": "Fr3InBi2", "space_group": "Ibam", "property": "Bader charges", "method": {"name": "r²SCAN+rVV10, with Bader's analysis of the density", "program": "our DFT code", "known_error": "In our tests on over 100 crystals, our DFT code's and VASP's mean charges of an element differed by 0.01 e in the median, and by about 0.3 e at most, in perchlorates, where our DFT code's match a calculation with all the electrons."}, "notes": ["A Bader charge is not an oxidation state: in a salt it's usually smaller, and in an alloy it also counts how the atoms share the space.", "Our own script averages the atoms' charges, and gives any maximum of the density on a bond between two like atoms of a non-metal or metalloid to those atoms.", "The values leave out spin–orbit coupling.", "The remaining notes are on the crystal's structure and ground state.", "Nearly all the compounds of Fr from which the hull is built are copies of like elements' compounds, so a missing competing phase is likelier than usual.", "Without spin–orbit coupling, the gap in r²SCAN+rVV10 of a compound of Pb, Bi or Po can be far wider than the real one, as it is in PbTe and Bi₂Te₃.", "With spin–orbit coupling a gap in r²SCAN+rVV10 is usually too narrow, so it needn't be nearer the real one than the gap without."], "values": {"mean_charges_e": {"Fr": 0.66, "In": 0.28, "Bi": -1.13}, "mean_basin_volumes_Å3": {"Fr": 49.4, "In": 27.9, "Bi": 59.0}}, "structure": {"cell": {"a": 9.183, "b": 16.745, "c": 7.874}, "sites": [["Fr", "4a", 0, 0, 0.25], ["Fr", "8j", 0.2192, 0.3294, 0], ["In", "4b", 0.5, 0, 0.25], ["Bi", "8j", 0.1769, 0.5954, 0]], "relaxed_in": "r²SCAN+rVV10", "starting_structure": "a guess, made by putting other elements into another crystal's structure, with its cell estimated from like compounds, by learned potentials and a fit to DFT's volumes"}, "ground_state": {"method": "r²SCAN+rVV10", "program": "our DFT code", "energy_above_hull_meV_per_atom": 20, "magnetic_order": "none"}, "notes_on_the_results": {"notes": ["The basins leave out 3% of the cell, where the density is under 0.001 electrons per bohr³.", "The remaining notes are on the crystal's structure and ground state.", "Spin–orbit coupling takes the ground state's density of states at the Fermi level from 0.00 to 0.11 per eV per atom."]}, "run_times": {"this_property": ["Our DFT code, r²SCAN+rVV10 single point with Bader charges (12 atoms, 72 k-points): 3.1 min on 4 vCPUs (Intel Xeon)."]}}